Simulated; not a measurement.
{"formula": "Be2C", "space_group": "Fm-3m", "property": "phonon spectrum", "method": {"name": "harmonic phonons by finite displacements in r²SCAN", "program": "The DFT code for the forces and phonopy 4.13 for the interpolation, with our own scripts for the force constants and sums", "known_error": "In our tests of r²SCAN on insulators without moments, the highest optical frequency at Γ, without any longitudinal shift, was typically 1.3% from the measured one (91 crystals) and the entropy at 298 K 1.2% (62), with nine in ten within about 6 and 4%, but one soft polar mode was 30% too low."}, "notes": ["The force constants are from frozen waves at 29 distinct wavevectors, on a superlattice that is at least 24 Å across.", "The LO–TO splitting is from Born charges and ε∞ found by perturbation theory with r²SCAN.", "The optical frequencies at Γ are without the shift of the longitudinal modes.", "The sums over the modes are given whether or not the crystal survives to each temperature, and leave out anharmonicity and thermal expansion.", "An instability between the calculated wavevectors could be missed, as could a weak one to a uniform strain.", "The Debye temperature is that of a Debye spectrum with the same mean frequency, and can lie far from the usual one, which rests on the sound waves.", "The dispersion's lines are in the reciprocal axes of the conventional cell, and run from Γ up to the wave that doubles the primitive cell. At ζ = 0 the longitudinal modes have their shift for that direction.", "The remaining notes are on the crystal's structure and ground state.", "The gap in r²SCAN is typically 20 to 30% too narrow, by our tests."], "structure": {"cell": {"a": 4.321}, "sites": [["Be", "8c", 0.25, 0.25, 0.25], ["C", "4a", 0, 0, 0]], "relaxed_in": "r²SCAN", "starting_structure": "a measured one from the Crystallography Open Database"}, "values": {"has_imaginary_modes": false, "highest_frequency_cm-1": 984, "optical_frequencies_at_gamma_cm-1": [642, 642, 642, 710, 710, 710], "highest_longitudinal_frequency_at_gamma_cm-1": 954, "frequencies_at_zone_boundary_cm-1": {"X": [401, 401, 415, 627, 627, 729, 729, 793, 983], "L": [437, 437, 612, 612, 627, 665, 665, 816, 816]}, "dispersion_cm-1": {"(ζ, 0, 0)": {"ζ = 0": [0, 0, 0, 642, 642, 710, 710, 710, 954], "ζ = 1/4": [168, 168, 295, 647, 647, 675, 709, 709, 963], "ζ = 1/2": [294, 294, 550, 583, 651, 651, 711, 711, 977], "ζ = 3/4": [372, 372, 471, 638, 638, 722, 722, 728, 984], "ζ = 1": [401, 401, 415, 627, 627, 729, 729, 793, 983]}, "(ζ, ζ, 0)": {"ζ = 0": [0, 0, 0, 642, 642, 710, 710, 710, 954], "ζ = 1/4": [234, 286, 362, 653, 654, 658, 691, 714, 949], "ζ = 1/2": [374, 496, 545, 600, 614, 684, 701, 760, 895], "ζ = 3/4": [406, 443, 490, 600, 704, 716, 737, 766, 904], "ζ = 1": [401, 401, 415, 627, 627, 729, 729, 793, 983]}, "(ζ, ζ, ζ)": {"ζ = 0": [0, 0, 0, 642, 642, 710, 710, 710, 954], "ζ = 1/8": [168, 168, 231, 647, 647, 697, 697, 710, 953], "ζ = 1/4": [306, 306, 437, 653, 653, 667, 667, 714, 937], "ζ = 3/8": [401, 401, 583, 628, 628, 664, 664, 740, 892], "ζ = 1/2": [437, 437, 612, 612, 627, 665, 665, 816, 816]}}, "density_of_states": {"bin_width_cm-1": 50, "percent_of_modes": [0, 0, 0, 0, 1, 1, 2, 6, 9, 6, 5, 6, 13, 19, 14, 7, 1, 4, 4, 2]}, "mean_frequency_cm-1": 625, "mean_frequency_by_element_cm-1": {"Be": 607, "C": 661}, "debye_temperature_of_the_mean_frequency_K": 1199, "widest_gap_cm-1": 0, "zero_point_energy_meV_per_atom": 116.2, "vibrational_free_energy_meV_per_atom": {"50 K": 116, "100 K": 116, "200 K": 115, "298 K": 111, "600 K": 72, "1000 K": -29}, "vibrational_entropy_J_per_K_mol_atoms": {"50 K": 0.0, "100 K": 0.3, "200 K": 2.5, "298 K": 6.3, "600 K": 18.2, "1000 K": 29.5}, "isochoric_heat_capacity_J_per_K_mol_atoms": {"50 K": 0.1, "100 K": 1.0, "200 K": 6.7, "298 K": 12.5, "600 K": 20.6, "1000 K": 23.2}, "isochoric_specific_heat_at_298_K_J_per_g_K": 1.25, "mean_on_site_force_constant_N_per_m": {"Be": 211, "C": 324}, "rms_displacement_along_one_axis_at_298_K_Å": {"Be": 0.066, "C": 0.053}, "rms_displacement_along_one_axis_at_0_K_Å": {"Be": 0.058, "C": 0.048}}, "measured": ["Measured: heat capacity 41.97 J/(mol K) (ceramic, 302 to 372 K, 2-12 wt% impurities or additions, over 90% dense).", "Measured: heat capacity 43.3 J/(mol K), or 14.4 J/(K·mol of atoms) (298 K).", "Measured: standard entropy 16.3 J/(mol K) (298 K).", "Measured: standard entropy 16.33 J/(mol K) (298 K).", "Measured: standard entropy 3.9 cal/(mol K) (298 K)."], "ground_state": {"method": "r²SCAN", "program": "dft", "energy_above_hull_meV_per_atom": 0, "magnetic_order": "none"}, "notes_on_the_results": {"notes": ["The zone's boundary is listed only where a wave doubles the cell. The softest mode there has 100% of its kinetic energy on Be, and moves the atoms mostly across the wavevector. Be moves furthest.", "The spectrum has no gap wider than 6 cm⁻¹."]}, "run_times": {"this_property": ["r²SCAN single point, 6 runs: from 5 s to 22 s (both of those: 3 atoms, 2,048 k-points) on 4 vCPUs (AMD EPYC), summing to 95 s.", "r²SCAN single point, 67 runs: from 4 s (12 atoms, 512 k-points) to 16 s (24 atoms, 256 k-points) on 16 vCPUs (AMD EPYC), summing to 13 min.", "r²SCAN DFPT permittivity and Born charges with their ground state (3 atoms, 432 k-points, further k-points of its own for the field's response): 7 s on 4 vCPUs (AMD EPYC).", "phonopy, phonon spectrum and thermal properties from given force constants (3 atoms): 5 s on 4 vCPUs (AMD EPYC).", "phonopy, phonon density of states from given force constants (3 atoms): 34 s on 4 vCPUs (AMD EPYC).", "phonopy, phonon dispersion from given force constants (3 atoms): 4 s on 4 vCPUs (AMD EPYC).", "Together these used 3.5 vCPU-hours."]}}